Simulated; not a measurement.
{"material": "amorphous SiO₂/largely crystalline HfO₂ with an oxide layer of 50% La and 50% Pa", "family": "dipole layers between amorphous silica and largely crystalline hafnia", "design": {"dopant": "La", "codopant": "Pa", "share": 50}, "added_cations_1e14_per_cm2": {"La": 3.63, "Pa": 3.63}, "method": "Learned potentials made this structure. NEP89 quenched the two films, and PET-MAD relaxed them, and then, with every mass set to 25 u, melted the middle of the stack at 5000 K, held it at 3200 K for 4.5 ps, cooled it to 1400 K in 9 ps and then to 100 K, and relaxed it. r²SCAN at 500 eV (PAW, Γ point, dipole correction) then relaxed it for up to 12 steps, towards 0.12 eV/Å. Atoms tagged 0 stayed where the potentials put them, and those tagged 2 moved as one body. The undoped stacks' and crystalline oxides' values were calculated beforehand in the DFT code, with the same PAW files. A threshold shift is the vacuum step of a blank, which is the same stack with a layer of HfO₂, less this stack's.", "check_against_measurements": "This method missed its check: for six elements, differences between mean shifts were 0.32 V off, where 0.25 was allowed and predicting no change gives 0.44. That supports a large change's direction, and not its size. The other quantities are unchecked. No measured shift was compared for Pa.", "limits": "There is no silicon channel, gate metal or fixed charge, and the layer was put at the interface by hand. The potentials have no explicit long-range electrostatics. PET-MAD's energies favour large dipoles more than r²SCAN's do, so it probably exaggerates differences between layers. The slab's free faces can set its gap. The melt's height is fixed by an assumed volume for each oxide, which the added thickness mostly repeats.", "note": "This is one small glass. Its step scatters from glass to glass by 0.6 to 1.2 V, depending on the layer, so only the mean of many is a prediction. A state's shares are as the DFT code divides it among the atoms, and another division would give other shares.", "zero_of_the_shifts": "The blank only adds HfO₂ to HfO₂, which should shift nothing, yet its vacuum step lies 0.26 ± 0.05 V from that of the stack with no layer, for an unknown cause. So the zero of these shifts is unsure by about that much, and those from the blank were mostly more negative than the measured ones.", "threshold_shift_of_all_cells_V": {"mean": -0.387, "standard_error": 0.07, "cells": 128, "mean_from_the_stack_with_no_layer": -0.122}, "r2SCAN": {"vacuum_step_hafnia_less_silica_eV": -1.846, "slab_gap_eV": 2.966, "highest_filled_state_shares": {"Si": 0.01, "O": 0.73, "Hf": 0.01, "Pa": 0.23, "La": 0.02}, "lowest_empty_state_shares": {"Si": 0.0, "O": 0.14, "Hf": 0.02, "Pa": 0.83, "La": 0.0}, "threshold_shift_V": 0.453, "largest_force_left_eV_per_angstrom": 0.302, "dopants": {"La": {"effective_coordination_number": 5.06, "oxygen_bond_angstrom": 2.401, "share_of_its_oxygens_on_Si": 0.39, "share_of_its_oxygens_on_Hf": 0.33}, "Pa": {"effective_coordination_number": 4.56, "oxygen_bond_angstrom": 2.119, "share_of_its_oxygens_on_Si": 0.11, "share_of_its_oxygens_on_Hf": 0.53}}, "Si_O_Si_bridges": 45, "oxygens_on_one_Si": 6, "O_O_bonds": 0}, "structure_from_the_learned_potentials": {"cell_angstrom": [10.5, 10.5, 30.0], "elements": "Si O O O O O O O O O Si Si O Si O O O O O Si O O Si Si Si O O Si O O O O O Si Si Si Si O O O Si O Si O O Si O Si O O O O O O O Si Si O O Si O Si Si O O Si O O O O O Si Hf Hf O Hf Hf O O O Hf O Hf O O O O O O O O O O O Hf Hf O O O O O O O O O O O Hf O O O Hf O Hf Hf O Hf O O Hf O Hf Hf O O Hf O O Hf O O Hf Hf O Hf O O O Hf O Hf O O Hf Pa La La O Pa O O La O O O O O O La O O O O O O Pa O Pa", "tags": "010010000000111110100001100110100011110101010110101010110010011000011110111212122212222222211122112221121221121212111212122211122111212111121221111111111111111111111111", "positions_angstrom": [[1.001, 0.464, 6.361], [0.629, 9.193, 10.153], [0.733, 9.462, 5.735], [10.414, 1.648, 6.02], [2.533, 9.254, 11.915], [9.079, 9.995, 8.699], [3.467, 5.588, 7.574], [7.79, 6.24, 5.373], [2.524, 7.428, 5.748], [0.857, 7.606, 7.686], [3.625, 1.691, 6.825], [9.263, 5.832, 5.956], [5.72, 9.255, 18.71], [3.766, 10.314, 11.858], [5.918, 1.822, 12.319], [3.213, 6.27, 11.456], [8.197, 6.77, 11.333], [1.061, 4.887, 7.923], [0.228, 10.245, 12.559], [0.24, 6.236, 8.316], [2.949, 3.075, 7.312], [9.174, 3.035, 8.053], [0.988, 7.881, 6.084], [9.145, 5.67, 10.669], [3.062, 4.731, 11.229], [4.939, 6.402, 5.425], [7.831, 2.153, 5.995], [10.022, 1.035, 11.898], [10.42, 6.313, 9.881], [4.55, 7.909, 7.505], [4.936, 2.128, 9.938], [6.599, 3.22, 8.053], [0.977, 0.293, 7.967], [2.572, 4.368, 8.186], [7.47, 2.255, 11.977], [0.047, 10.401, 9.241], [0.396, 3.928, 12.675], [7.422, 9.083, 10.564], [10.41, 6.859, 5.363], [6.056, 7.627, 12.493], [3.802, 6.824, 6.54], [7.674, 2.503, 10.377], [9.294, 2.764, 6.429], [8.2, 4.833, 9.669], [5.089, 1.95, 6.157], [6.825, 7.642, 11.106], [2.893, 4.18, 9.717], [7.906, 3.385, 9.03], [10.377, 1.134, 10.315], [3.947, 0.714, 8.058], [3.381, 1.399, 11.901], [9.305, 6.053, 7.58], [8.447, 0.986, 12.248], [6.349, 5.993, 7.535], [4.375, 3.928, 11.813], [4.618, 2.387, 11.495], [7.565, 9.588, 9.029], [6.233, 4.165, 5.598], [0.512, 7.632, 12.437], [6.339, 5.727, 5.928], [6.504, 0.295, 8.803], [4.994, 0.648, 9.276], [0.917, 8.979, 11.744], [2.498, 0.951, 5.913], [7.126, 8.416, 8.01], [6.422, 2.822, 6.466], [9.533, 4.225, 5.704], [9.804, 4.775, 11.838], [5.859, 7.135, 9.856], [1.823, 4.065, 12.002], [4.518, 10.084, 10.422], [5.906, 7.376, 8.24], [8.983, 3.08, 20.424], [0.343, 4.074, 17.576], [8.902, 4.286, 18.826], [8.796, 7.019, 24.208], [3.636, 5.668, 19.421], [1.792, 8.273, 22.623], [6.881, 9.243, 21.021], [1.796, 0.299, 22.818], [3.545, 9.686, 23.107], [5.295, 8.274, 22.625], [0.006, 0.276, 18.932], [0.048, 5.869, 24.631], [3.545, 3.062, 24.578], [8.795, 5.547, 22.822], [0.045, 8.309, 24.58], [5.293, 3.023, 22.622], [7.041, 3.061, 24.578], [7.044, 8.312, 24.583], [3.546, 0.622, 24.632], [3.433, 9.782, 16.668], [3.592, 4.232, 21.026], [3.354, 1.865, 20.02], [3.545, 4.434, 23.107], [0.045, 9.684, 23.11], [9.236, 8.093, 15.975], [5.035, 3.465, 15.042], [0.046, 3.061, 24.576], [7.044, 0.622, 24.637], [1.796, 3.024, 22.622], [0.33, 0.453, 17.034], [0.054, 4.108, 21.081], [3.546, 5.872, 24.634], [3.314, 6.972, 20.921], [8.794, 8.274, 22.625], [5.297, 0.298, 22.818], [9.657, 7.526, 17.775], [6.151, 9.915, 15.732], [5.294, 5.548, 22.819], [0.279, 9.683, 20.892], [7.045, 9.684, 23.112], [7.867, 5.75, 14.857], [1.797, 7.019, 24.205], [5.133, 2.806, 20.504], [0.896, 7.732, 18.818], [7.342, 10.228, 19.452], [8.794, 0.297, 22.823], [2.059, 3.327, 16.703], [5.296, 1.769, 24.206], [4.587, 9.9, 13.176], [8.795, 1.77, 24.207], [5.294, 7.019, 24.208], [7.043, 5.873, 24.632], [3.546, 5.618, 17.334], [5.111, 8.139, 20.504], [6.417, 4.532, 16.977], [0.046, 0.622, 24.632], [1.796, 1.771, 24.205], [0.164, 5.923, 16.925], [1.851, 4.654, 19.157], [1.818, 3.187, 20.491], [7.044, 4.435, 23.107], [3.678, 9.574, 20.897], [0.046, 4.435, 23.106], [3.624, 7.869, 18.727], [5.946, 1.233, 19.627], [4.574, 7.388, 15.532], [1.874, 8.534, 20.411], [1.798, 5.549, 22.815], [6.977, 5.082, 18.77], [3.541, 8.313, 24.577], [8.794, 3.023, 22.623], [4.162, 3.725, 16.756], [5.018, 0.87, 14.977], [0.858, 1.722, 15.285], [3.899, 7.465, 13.21], [0.099, 2.31, 12.722], [7.499, 3.735, 15.135], [0.409, 2.339, 19.252], [1.928, 7.476, 14.966], [6.805, 7.705, 15.943], [7.773, 3.464, 12.973], [7.046, 3.873, 20.678], [8.96, 9.384, 18.565], [7.146, 1.795, 15.207], [4.571, 1.758, 17.183], [5.664, 6.332, 19.762], [10.205, 6.639, 14.348], [3.125, 1.381, 14.732], [8.723, 1.198, 19.825], [7.823, 6.773, 18.083], [0.396, 4.394, 14.192], [1.967, 10.168, 19.043], [9.637, 3.19, 16.291], [2.828, 7.649, 16.742], [4.939, 3.996, 18.886], [3.948, 0.182, 18.499]]}, "structure_after_r2SCAN": {"cell_angstrom": [10.5, 10.5, 30.0], "elements": "Si O O O O O O O O O Si Si O Si O O O O O Si O O Si Si Si O O Si O O O O O Si Si Si Si O O O Si O Si O O Si O Si O O O O O O O Si Si O O Si O Si Si O O Si O O O O O Si Hf Hf O Hf Hf O O O Hf O Hf O O O O O O O O O O O Hf Hf O O O O O O O O O O O Hf O O O Hf O Hf Hf O Hf O O Hf O Hf Hf O O Hf O O Hf O O Hf Hf O Hf O O O Hf O Hf O O Hf Pa La La O Pa O O La O O O O O O La O O O O O O Pa O Pa", "tags": "010010000000111110100001100110100011110101010110101010110010011000011110111212122212222222211122112221121221121212111212122211122111212111121221111111111111111111111111", "positions_angstrom": [[1.001, 0.464, 6.361], [0.664, 9.19, 10.122], [0.733, 9.462, 5.735], [10.414, 1.648, 6.02], [2.573, 9.266, 11.908], [9.079, 9.995, 8.699], [3.467, 5.588, 7.574], [7.79, 6.24, 5.373], [2.524, 7.428, 5.748], [0.857, 7.606, 7.686], [3.625, 1.691, 6.825], [9.263, 5.832, 5.956], [6.197, 9.779, 18.76], [3.791, 10.334, 11.861], [5.962, 1.865, 12.349], [3.39, 6.341, 11.38], [8.22, 6.69, 11.36], [1.061, 4.887, 7.923], [0.234, 10.22, 12.515], [0.24, 6.236, 8.316], [2.949, 3.075, 7.312], [9.174, 3.035, 8.053], [0.988, 7.881, 6.084], [9.12, 5.622, 10.581], [3.093, 4.808, 11.238], [4.939, 6.402, 5.425], [7.831, 2.153, 5.995], [10.11, 1.077, 11.911], [10.384, 6.363, 9.866], [4.55, 7.909, 7.505], [4.952, 2.136, 9.951], [6.599, 3.22, 8.053], [0.977, 0.293, 7.967], [2.572, 4.368, 8.186], [7.505, 2.359, 11.976], [0.045, 10.403, 9.237], [0.373, 3.962, 12.56], [7.487, 9.062, 10.564], [10.41, 6.859, 5.363], [6.139, 7.682, 12.495], [3.802, 6.824, 6.54], [7.691, 2.504, 10.373], [9.294, 2.764, 6.429], [8.103, 4.876, 9.585], [5.089, 1.95, 6.157], [6.888, 7.622, 11.096], [2.778, 4.194, 9.764], [7.906, 3.385, 9.03], [10.389, 1.139, 10.312], [3.947, 0.714, 8.058], [3.392, 1.414, 11.898], [9.305, 6.053, 7.58], [8.554, 1.169, 12.341], [6.349, 5.993, 7.535], [4.369, 3.935, 11.798], [4.64, 2.397, 11.508], [7.565, 9.588, 9.029], [6.233, 4.165, 5.598], [0.619, 7.619, 12.413], [6.339, 5.727, 5.928], [6.504, 0.295, 8.803], [5.001, 0.662, 9.276], [0.969, 8.983, 11.703], [2.498, 0.951, 5.913], [7.126, 8.416, 8.01], [6.422, 2.822, 6.466], [9.533, 4.225, 5.704], [9.848, 4.454, 11.435], [5.903, 7.13, 9.859], [1.888, 4.379, 12.248], [4.554, 10.099, 10.438], [5.906, 7.376, 8.24], [9.484, 3.554, 20.471], [0.756, 4.541, 17.668], [9.407, 4.785, 18.902], [9.312, 7.496, 24.223], [4.165, 6.173, 19.432], [2.308, 8.75, 22.638], [7.405, 9.752, 21.032], [2.311, 0.775, 22.833], [4.061, 10.162, 23.122], [5.81, 8.75, 22.64], [0.53, 0.74, 18.933], [0.564, 6.346, 24.646], [4.061, 3.539, 24.593], [9.311, 6.023, 22.836], [0.561, 8.786, 24.595], [5.809, 3.499, 22.637], [7.557, 3.538, 24.592], [7.56, 8.788, 24.598], [4.062, 1.099, 24.647], [4.004, 10.284, 16.693], [4.115, 4.738, 21.036], [3.885, 2.396, 20.024], [4.061, 4.911, 23.122], [0.561, 10.16, 23.124], [9.524, 8.45, 15.927], [5.386, 4.595, 15.068], [0.562, 3.537, 24.591], [7.56, 1.098, 24.651], [2.311, 3.5, 22.637], [0.868, 0.834, 17.027], [0.566, 4.59, 21.097], [4.062, 6.348, 24.649], [3.815, 7.474, 20.937], [9.31, 8.75, 22.64], [5.813, 0.774, 22.832], [10.053, 8.07, 17.735], [6.664, 10.113, 15.445], [5.81, 6.025, 22.833], [0.805, 10.134, 20.879], [7.56, 10.161, 23.126], [8.166, 6.168, 14.648], [2.312, 7.495, 24.22], [5.663, 3.354, 20.506], [1.398, 8.383, 18.652], [7.845, 10.742, 19.462], [9.31, 0.774, 22.837], [2.452, 3.903, 16.616], [5.812, 2.246, 24.22], [4.584, 9.956, 13.211], [9.311, 2.246, 24.222], [5.81, 7.496, 24.222], [7.559, 6.349, 24.646], [4.011, 6.153, 17.373], [5.63, 8.643, 20.516], [7.076, 5.161, 16.964], [0.562, 1.098, 24.647], [2.312, 2.247, 24.22], [0.511, 6.381, 16.985], [2.367, 5.139, 19.175], [2.327, 3.689, 20.505], [7.559, 4.912, 23.122], [4.188, 10.077, 20.901], [0.562, 4.911, 23.121], [4.069, 8.384, 18.76], [6.449, 1.764, 19.612], [4.827, 7.898, 15.531], [2.413, 9.022, 20.368], [2.314, 6.025, 22.83], [7.503, 5.588, 18.797], [4.057, 8.789, 24.592], [9.31, 3.5, 22.638], [4.5, 4.24, 16.721], [5.279, 0.873, 14.944], [1.246, 2.232, 15.308], [4.039, 7.47, 13.219], [0.367, 2.309, 12.671], [7.691, 4.196, 14.99], [0.922, 2.806, 19.281], [2.223, 7.796, 15.047], [7.134, 7.861, 15.904], [7.734, 3.665, 12.871], [7.552, 4.38, 20.735], [9.441, 9.915, 18.55], [7.075, 2.356, 15.278], [4.924, 2.257, 17.19], [6.162, 6.838, 19.791], [10.537, 6.852, 14.451], [3.639, 1.905, 14.725], [9.246, 1.671, 19.88], [8.283, 7.325, 18.184], [-0.007, 4.458, 14.039], [2.516, 10.721, 19.077], [10.151, 3.52, 16.473], [3.203, 8.166, 16.785], [5.478, 4.511, 18.854], [4.476, 0.75, 18.571]]}, "run_times": ["melt and quench of 2 cells with the learned potential PET-MAD, 64 runs (168 atoms): 1,933 to 6,230 s each on 4 vCPUs (AMD EPYC, Intel Xeon).", "r²SCAN relaxation, 128 runs (168 atoms): 371 to 2,107 s each on 16 vCPUs (AMD EPYC, Intel Xeon).", "HSE06 single point, 4 runs (168 atoms): 621 to 896 s each on 16 vCPUs (AMD EPYC, Intel Xeon)."]}